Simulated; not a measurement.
{"formula": "TaRu3", "space_group": "Pnma", "property": "relaxed structure and formation energy", "method": {"name": "r²SCAN", "program": "dft", "known_error": "On alloys and other crystals with few anions or none in our tests, it missed measured formation enthalpies by 0.05 eV per atom and volumes by 1.5% on average. Its competing phases and elements may have used any of our builds. Put on one zero, their energies agreed within 0.13 meV per atom in nine of ten, but about one magnetic run in fifty ended in another state."}, "notes": ["A learned potential took the relaxation's first steps, and DFT finished it. No distortion of lower symmetry was looked for, except any that an order of spins or orbitals brings, so the crystal may be unstable against one.", "The values with spin–orbit coupling rest on a further run, with no atom moved. All the others leave it out.", "The hull is built from a list of measured and predicted phases of these elements, in the same method. Most of those were relaxed by a learned potential and then loosely by DFT, which in a few left the potential's cell as it was.", "In our tests the cohesive energies of 22 transition metals missed by 0.4 eV per atom on average, and a compound carries its elements' errors in proportion.", "The states at the Fermi level are averaged over about 0.1 eV.", "A label such as Ru1 counts that element's sites, in the structure's order.", "The formation energy is relative to bcc Ta and hcp Ru."], "structure": {"cell": {"a": 4.839, "b": 8.797, "c": 5.477}, "sites": [["Ta", "4c", 0.0826, 0.25, 0.108], ["Ru", "4c", 0.087, 0.25, 0.6128], ["Ru", "8d", 0.2336, 0.5064, 0.3678]], "relaxed_in": "r²SCAN", "before_relaxation": {"source": "a calculated one from the Alexandria database", "space_group": "Pnma", "cell": {"a": 4.879, "b": 8.861, "c": 5.52}, "sites": [["Ta", "4c", 0.0815, 0.25, 0.1087], ["Ru", "4c", 0.0861, 0.25, 0.6134], ["Ru", "8d", 0.2348, 0.5059, 0.3689]]}}, "values": {"formation_energy_eV_per_atom": -0.159, "energy_above_hull_meV_per_atom": 108, "cohesive_energy_eV_per_atom": 6.87, "band_gap_eV": 0.0, "states_at_fermi_level_per_eV_per_atom": 0.7, "unenhanced_sommerfeld_coefficient_mJ_per_K2_per_mol_of_atoms": 1.64, "density_g_per_cm3": 13.79, "volume_Å3_per_atom": 14.57, "magnetic_order": "none", "formation_energy_with_spin_orbit_eV_per_atom": -0.164, "band_gap_with_spin_orbit_eV": 0.0, "states_at_fermi_level_with_spin_orbit_per_eV_per_atom": 0.7, "dimensions_of_bonding": 3, "is_polar": false, "nearest_neighbours_Å": {"Ru–Ru": 2.65, "Ta–Ru": 2.67}, "neighbours": {"Ta": "10 Ru at 2.67 to 2.82 Å and 2 Ta at 2.88 Å [anticuboctahedron]", "Ru1": "8 Ru at 2.65 to 2.85 Å and 4 Ta at 2.69 to 2.77 Å [anticuboctahedron]", "Ru2": "9 Ru at 2.65 to 2.96 Å and 3 Ta (1 at 2.67, 1 at 2.77 and 1 at 2.82 Å) [cuboctahedron]"}, "lowest_mixture_of_other_formulas": [{"formula": "Ta3Ru5", "space_group": "Pbam", "share_of_atoms": 0.667, "formation_energy_eV_per_atom": -0.401, "structure_is_by_analogy": true}, {"formula": "Ru", "share_of_atoms": 0.333}], "energy_above_that_mixture_meV_per_atom": 108}, "notes_on_the_results": {"notes": ["Another structure of this formula, one from the Materials Project in space group Pm-3m, lies 43 meV per atom below the crystal. That structure has a formation energy of −0.202 eV per atom and 14.5 Å³ per atom, and is listed with 4 atoms in its primitive cell. On its own mesh of k-points, that structure's gap is zero in r²SCAN.", "No lower state came from starting with parallel or opposed spins."]}, "run_times": {"relaxation_and_ground_state": ["The learned potential PET-MAD, first guess at the structure, which DFT may not use (16 atoms): 15 s on 4 vCPUs (AMD EPYC).", "r²SCAN single point, 2 runs (16 atoms): 17 s (144 k-points, light settings) and 24 s (48 k-points, spin-polarised) on 4 vCPUs (Intel Xeon).", "r²SCAN single point, 10 runs (16 atoms): from 7 s to 22 s (both of those: 144 k-points, spin-polarised, light settings) on 16 vCPUs (AMD EPYC), summing to 1.8 min.", "r²SCAN relaxation (16 atoms, 180 k-points, 7 steps): 12 s on 16 vCPUs (AMD EPYC).", "r²SCAN single point with band energies (16 atoms, 180 k-points, bands at 195 k-points): 16 s on 16 vCPUs (AMD EPYC).", "r²SCAN single point with density of states (16 atoms, 72 k-points, 576-point k-mesh for the density of states): 11 s on 16 vCPUs (AMD EPYC).", "r²SCAN+SOC single point with density of states (16 atoms, 72 k-points, 576-point k-mesh for the density of states): 68 s on 16 vCPUs (AMD EPYC).", "Together these used 62 vCPU-minutes."]}}